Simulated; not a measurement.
{"formula": "BiSbSe3", "space_group": "Pnma", "property": "point defect", "of": {"defect": "Sb vacancy"}, "method": {"name": "HSE06 supercell at one k-point, with the atoms held where r²SCAN+rVV10 left them after a search in PBEsol, and corrected for its size", "program": "VASP 6.6.1, with our DFT code for the band gap and the permittivities, and pydefect 0.10.1 for the correction", "known_error": "This sort of defect wasn't checked systematically, but donors' levels deeper than 0.1 eV were 0.3 eV from measured ones on average, and anion vacancies' 0.5 eV."}, "notes": ["Charges from +1 to −3 were calculated, in a supercell of 60 atoms whose images lie 11.6 Å apart. There, at one mean-value k-point, away from Γ, VASP relaxed 29 defect structures with PBEsol, and then, with r²SCAN+rVV10, the best at each charge that the defect held. A relaxation stops, often at its first step in the second functional, once it is predicted to gain under 4 meV more in the first or 8 meV in the second, and that gain is counted. One that runs out of steps may have up to 50 meV left. The size correction (after Kumagai and Oba) uses a static permittivity of 16 to 128 by axis.", "At a charge of −1 or above, the vacancy's holes can bond the anions around it in many ways. So further starting structures brought those anions together, or moved one towards the empty site. The most promising new structures, if any, were also relaxed in r²SCAN+rVV10, and count where it finds them clearly lower. A still lower one isn't ruled out.", "Only the nearest neighbours are listed, so longer bonds may be left out.", "The remaining notes are on the crystal's structure and ground state.", "The ground state's band edges weren't searched for again with spin–orbit coupling, so its gap with that may be too wide. The ground state's two gaps alone don't show whether spin–orbit coupling has inverted the bands.", "Without spin–orbit coupling, the gap in r²SCAN+rVV10 of a compound of Pb, Bi or Po can be far wider than the real one, as it is in PbTe and Bi₂Te₃.", "With spin–orbit coupling a gap in r²SCAN+rVV10 is usually too narrow, unless the bands are inverted, so it needn't be nearer the real one than the gap without."], "caution": "Some of these results are doubtful; see the notes after them.", "values": {"host_band_gap_eV": 1.34, "stable_charges": [1, -3], "further_charges_may_be_stable": true, "transition_levels": [{"charges": "+1/-3", "above_valence_band_eV": 0.74, "below_conduction_band_eV": 0.6}]}, "structure": {"cell": {"a": 11.902, "b": 4.065, "c": 11.578}, "sites": [["Bi", "4c", 0.0098, 0.25, 0.1671], ["Sb", "4c", 0.3517, 0.25, 0.9546], ["Se", "4c", 0.0543, 0.25, 0.6293], ["Se", "4c", 0.2105, 0.25, 0.3049], ["Se", "4c", 0.3728, 0.25, 0.5556]], "relaxed_in": "r²SCAN+rVV10", "starting_structure": "a calculated one from the Materials Project"}, "ground_state": {"method": "r²SCAN+rVV10", "program": "our DFT code", "energy_above_hull_meV_per_atom": 5, "magnetic_order": "none"}, "notes_on_the_results": {"notes": ["VASP then ran HSE06 on five of the defect's structures and on the perfect cell, with the atoms held. Those are the states that were stable in r²SCAN or might become so, and the hybrid hasn't tested any other charge. The valence-band top is the perfect cell's highest level, moved by r²SCAN's step from its k-point to the true top, and the gap of 1.3 eV is HSE06's by our DFT code. These values leave out spin–orbit coupling, which narrows the ground state's gap by 0.29 eV.", "As the Fermi level rises through the gap, the defect's charge goes from +1 to −3. (+1/−3) lies 0.74 eV above the valence-band top and 0.60 eV below the conduction-band bottom. It takes more than one electron at once (negative U), and there the charge 0 lies 0.60 eV higher by a hydrogen-like estimate, −1 lies 0.02 eV higher and −2 lies 0.55 eV higher.", "Counting from the valence-band top, the study from r²SCAN+rVV10's energies, in the same gap, has (+1/−3) at 0.66 eV.", "At a charge of −3, its 5 nearest Se (at first 2.60 to 3.08 Å away) move by up to 0.1 Å outwards and 0.1 Å inwards. At a charge of +1, one Se atom nearby moves 2.3 Å, into the empty site, and then has 2 Se at 2.48 Å.", "The study in r²SCAN has these doubts, which the hybrid hasn't tested. With the Fermi level at the valence-band top, Se on Sb's site and a distant vacancy of Se together cost 0.7 eV less, so there this vacancy may turn into such a pair."]}, "run_times": {"this_property": ["Our DFT code, r²SCAN single point (20 atoms, 20 k-points): 20 s on 4 vCPUs (Intel Xeon 6975P-C).", "Our DFT code, r²SCAN single point (20 atoms, 84 k-points): 15 s on 16 vCPUs (AMD EPYC).", "Our DFT code, r²SCAN single point with band energies, 3 runs (20 atoms, 20 k-points): from 13 s (bands at 22 k-points) to 21 s (bands at 54 k-points) on 16 vCPUs (AMD EPYC), summing to 50 s.", "Our DFT code, r²SCAN single point with band energies, 3 runs (20 atoms): from 18 s (20 k-points, bands at 10 k-points) to 28 s (32 k-points, bands at 4 k-points) on 4 vCPUs, summing to 72 s.", "Our DFT code, HSE06 single point with band energies (20 atoms, 32 k-points, bands at 3 k-points): 4.4 min on 32 vCPUs (AMD EPYC).", "Our DFT code, r²SCAN DFPT Γ-point phonons, permittivity and Born charges with their ground state (20 atoms, 40 k-points, further k-points of its own for the field's response): 49 min on 4 vCPUs (AMD EPYC 7R43).", "pydefect, finite-size charge corrections, 43 runs: 2 to 4 s each on 4 vCPUs, summing to 2.1 min.", "Its runs, timed or not, include those on the perfect crystal, and the semilocal search for the defect's structures."]}}